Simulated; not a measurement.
{"formula": "HfTiIrPd", "space_group": "F-43m", "property": "optical response and colour of a metal", "method": {"name": "r²SCAN", "program": "dft", "known_error": "In our tests on 21 metals, its reflectance near 633 nm missed the measured one by 4 percentage points in the median, but by 19 to 28 in copper, TiN and AuAl₂, and in an earlier test by 38 in VN."}, "notes": ["The spectrum is that of independent particles, without local fields or spin–orbit coupling. The free electrons' damping isn't calculated, but taken as 0.1 eV. The transitions between bands are smeared by 0.1 eV, and their lifetimes, which would smooth peaks and dips, are left out.", "A reflectance is a flat surface's at normal incidence, and the colour is that of its mirror reflection in daylight. They and ε are means over polarisations. The film is free-standing and has that mean ε, and the sunlight is AM1.5G. The sphere is far smaller than the wavelength, and a value for a range is a mean over photon energy. The dip is the lowest clear local minimum from 390 to 750 nm, and its place is only rough.", "The lowest plasmon is taken as the first energy at which ε₁ rises through zero with an ε₂ under 2, or under 5 if that zero is sharp. The strongest peak of energy loss can lie far higher. Over 8 eV ε₁ often grazes zero, so the plasmon can be many eV wide, and another zero could have counted. Its energy hasn't been tested against measurement."], "structure": {"cell": {"a": 6.419}, "sites": [["Hf", "4a", 0, 0, 0], ["Ti", "4b", 0.5, 0.5, 0.5], ["Ir", "4c", 0.25, 0.25, 0.25], ["Pd", "4d", 0.75, 0.75, 0.75]], "relaxed_in": "r²SCAN", "starting_structure": "a calculated one from the Alexandria database"}, "values": {"unscreened_plasma_energy_of_free_electrons_eV": 4.62, "lowest_plasmon_eV": 13.17, "interband_onset_eV": null, "reflectance_percent": {"450 nm": 26, "550 nm": 41, "633 nm": 53, "650 nm": 55}, "permittivity_at_633_nm": {"ε1": -4.2, "ε2": 10}, "dip_in_reflectance": {"wavelength_nm": 460, "reflectance_percent": 26}, "interband_ε2": {"0.5 eV": 78, "0.75 eV": 64, "1 eV": 50, "1.25 eV": 22, "1.5 eV": 14, "2 eV": 9.7, "3 eV": 5.8, "5 eV": 12}, "plasmonic_quality_−ε1/ε2_at_633_nm": 0.41, "colour_CIELAB": {"L*": 71, "a*": 6, "b*": 20, "C*": 21}, "sunlight_absorbed_by_an_opaque_piece_percent": 41, "daylight_through_a_10_nm_film_percent": 46, "absorption_of_a_small_sphere_in_water_um2_per_um3": {"400 to 700 nm": 20, "700 to 1350 nm": 5.5}, "mean_interband_ε2_from_800_to_2500_nm": 44}, "ground_state": {"method": "r²SCAN", "program": "dft", "energy_above_hull_meV_per_atom": 120, "magnetic_order": "none"}, "notes_on_the_results": {"notes": ["The mean ε₁ first rises through zero at 2.34 eV, but with an ε₂ of 7.6 that is too damped to count as a plasmon. The lowest zero that is sharp, or has little loss, is the plasmon at 13.17 eV.", "Up to 8 eV, the mean ε₂ of the transitions between bands has a local peak of 21 at 4.1 eV. It is already over 1 at 0.3 eV, the lowest energy that is looked at, so no onset is given. A clear window, in which it stays under 1 just above the plasmon, is looked for only where the plasmon lies under 5 eV.", "Between 0.5 and 5 eV, a small sphere of it in water absorbs with its most prominent peak at 2.31 eV, where its cross-section for each volume is 27 μm² per μm³ and ε is −0.29 + 7.8i. By 5 eV that cross-section has risen further, to 42. The sphere's plasmon needs ε₁ near −3.5 and a small ε₂."]}, "run_times": {"this_property": ["r²SCAN single point with independent-particle optics (4 atoms, 1,024 k-points, 79 bands, k·p interpolation between the k-points): 23 s on 4 vCPUs (AMD EPYC)."]}}